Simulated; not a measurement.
{"material": "Pm-3n Nb₃Te(110) on Pnma ZrGe(010)", "family": "joints between two conductors", "design": {"substrate": "ZrGe", "film": "Nb3Te", "fit": 1}, "method": "One abrupt interface between two stoichiometric slabs in vacuum, at 0 K, with the film strained to the substrate. Indices are on the axes of each space group's standard setting. Each crystal was relaxed beforehand in r²SCAN+rVV10 in VASP. The learned potential PET-MAD ranked its faces and endings, and with D3 chose the arrangement, and but for magnetic metals and some other magnets set the film's thinning and inner displacements and each slab's far face, which DFT holds as they are. r²SCAN+rVV10 in our DFT code (PAW, 480 eV, dipole correction) relaxed up to 6 Å on each side of the interface, and the same atoms of each slab alone, for up to three pairs of endings. The values are those of the pair with the highest work of separation less the cost of its two cuts, which is the potential's less what the bare slabs gain in DFT.", "check_against_measurements": {"summary": "The works were compared with published values for 30 pairs. The 6 pairs of solid elements, whose values rest on estimated surface energies, were 0.27 J/m² off (root mean square), but the 24 of a metal on a carbide, nitride or boride, mostly measured as liquid drops and then raised by 28% (the median by which the solid metals' calculated surface energies exceed their liquids' measured surface tensions), were 1.3 J/m² too high on average, and their differences hardly beat predicting none (1.15 against 1.26 J/m²). The work functions of 41 faces, nearly all of elements, were 0.31 eV off, and 0.11 eV too low on average. Works between other compounds, and the distance, are unchecked. About a fifth of the library was added after this comparison: most of its magnets, ordered alloys and semimetals, every crystal of over 24 atoms, and those with Pr, Nd or a noble gas.", "properties": {"work of separation": {"bar": "missed, with an error in a change of 1.18 J/m², against a bar of 0.45 and 1.44 for predicting no change", "least_change_taken_as_resolved": "1.45 J/m²"}, "contact potential": {"bar": "missed, with an error in a change of 0.41 eV, against a bar of 0.30 and 0.82 for predicting no change", "least_change_taken_as_resolved": "0.45 eV"}}}, "warnings": ["Nothing tests how far the two crystals would react in time, or whether this interface could be grown. Other faces, endings or oxygen contents can give very different values."], "caution": "Some of these results are doubtful; see the notes after them.", "substrate": {"formula": "ZrGe", "space_group": "Pnma", "lattice_lengths_A": [7.081, 3.903, 5.399], "face": "(010)", "cells_in_the_ending": 1, "outer_planes_before_relaxing": "ZrGe, Zr₂Ge₂ at 2.0 Å (the cut goes through a plane of Zr₂Ge₂, and leaves it partly filled, with ZrGe)", "on_the_relaxed_bare_face": "each element's outermost atom lies at a depth of 0.0 Å for Ge and 0.3 Å for Zr", "bare_work_function_eV": 3.74}, "film": {"formula": "Nb3Te", "space_group": "Pm-3n", "lattice_lengths_A": [5.254, 5.254, 5.254], "face": "(110)", "cells_in_the_ending": 1, "outer_planes_before_relaxing": "Nb₂, Nb₂ at 0.9 Å, Nb₂ at 1.9 Å, Te₂ at 2.8 Å", "on_the_relaxed_bare_face": "each element's outermost atom lies at a depth of 0.0 Å for Nb and 2.7 Å for Te", "note": "The lattice lengths are the unstrained crystal's, and the bare levels the strained film's.", "bare_work_function_eV": 3.68}, "fit": "1 cell of Nb₃Te(110) on 1 of ZrGe(010), with [001] along [001], in 38.2 Å² and 56 atoms; the film is strained by +2.8% and −4.7% in the plane and +1.5% along its normal", "values": {"work_of_separation_J_per_m2": 4.24, "shortest_distance_across_A": 2.6, "contact_potential_eV": -0.07}, "standard_errors": {"work_of_separation_J_per_m2": 0.12, "contact_potential_eV": 0.1, "shortest_distance_across_A": 0.05}, "definitions": {"work_of_separation_J_per_m2": "The energy to part the interface into two relaxed slabs, with the film still strained.", "shortest_distance_across_A": "The shortest distance between an atom of the substrate and one of the film.", "contact_potential_eV": "The film's work function less the substrate's, on the bare faces that join.", "standard_errors": "Rough allowances for tied endings, a field in a slab, charge in r²SCAN's bands or a semimetal's gap on the k-mesh. They aren't statistical, and leave out the method's own error."}, "search": ["the learned potential PET-MAD, with D3's dispersion, relaxed 64 placings of 6 pairs of endings, and has a work of separation of 4.71 J/m² for this one", "ZrGe ends, before relaxing and in one cell of its face, in ZrGe, Zr₂Ge₂ at 2.0 Å (the cut goes through a plane of Zr₂Ge₂, and leaves it partly filled, with ZrGe)", "Nb₃Te ends, before relaxing and in one cell of its face, in Nb₂, Nb₂ at 0.9 Å, Nb₂ at 1.9 Å, Te₂ at 2.8 Å"], "other_endings": ["in the same DFT with ZrGe ending in Zr₂Ge₂, Zr₂Ge₂ at 2.0 Å, which ranks 0.08 J/m² behind: contact potential +0.13 eV and work of separation 4.00 J/m², with a bare work function of 3.55 eV for ZrGe and Nb–Ge nearest across (its joined cell's furthest atom, of Nb, moved 0.82 Å)", "another pair of endings ties with the first, in this ranking or in the potential's alone, so its values could have come first"], "bonding": "shortest distance across 2.60 Å (Nb–Ge, the film's atom first); contacts within 1.17 times their covalent radii and 0.7 Å of both atoms' shortest: Nb–Ge 28.8 per nm² at 2.60–3.00 Å, Nb–Zr 20.9 per nm² at 2.90–3.18 Å", "structure": {"cell_A": [[5.399, 0.0, 0.0], [0.0, 7.081, 0.0], [0.0, 0.0, 40.32]], "symbols": "Zr Ge Zr Zr Ge Ge Zr Zr Ge Ge Zr Zr Ge Ge Zr Zr Ge Ge Zr Zr Ge Ge Zr Ge Te Te Nb Nb Nb Nb Nb Nb Te Te Nb Nb Nb Nb Nb Nb Te Te Nb Nb Nb Nb Nb Nb Te Te Nb Nb Nb Nb Nb Nb", "substrate_atoms": 24, "positions_from_the_learned_potential_A": [[4.76, 5.91, 7.32], [2.02, 6.61, 6.99], [0.7, 1.21, 9.05], [2.06, 4.78, 9.09], [3.44, 0.56, 8.81], [4.68, 3.72, 8.8], [4.7, 5.81, 10.86], [3.39, 2.3, 10.91], [1.91, 6.74, 10.93], [0.8, 3.22, 10.92], [0.71, 1.25, 12.85], [1.99, 4.79, 12.85], [3.52, 0.34, 12.85], [4.58, 3.88, 12.85], [4.77, 5.86, 14.62], [3.42, 2.26, 14.82], [2.01, 6.89, 14.91], [0.72, 3.17, 14.86], [0.7, 1.28, 16.95], [2.16, 4.74, 16.49], [4.98, 5.36, 17.13], [3.49, 2.58, 17.6], [3.32, 0.04, 18.02], [0.8, 3.66, 18.64], [3.45, 0.09, 33.33], [0.74, 3.69, 33.33], [0.75, 0.88, 32.35], [3.44, 2.9, 32.35], [4.8, 5.43, 31.38], [2.1, 5.43, 31.38], [0.75, 2.75, 30.55], [3.45, 1.03, 30.55], [3.44, 3.66, 29.56], [0.75, 0.12, 29.56], [0.75, 4.52, 28.64], [3.45, 6.34, 28.64], [4.8, 1.89, 27.7], [2.1, 1.89, 27.7], [0.75, 6.33, 26.77], [3.45, 4.52, 26.77], [3.44, 0.12, 25.81], [0.75, 3.66, 25.82], [0.74, 0.98, 24.86], [3.45, 2.79, 24.86], [4.8, 5.43, 23.95], [2.1, 5.43, 23.95], [0.75, 2.8, 23.02], [3.44, 0.98, 23.0], [3.45, 3.65, 22.07], [0.73, 0.15, 22.04], [0.76, 4.56, 21.16], [3.44, 6.33, 21.11], [4.78, 1.88, 20.1], [2.11, 1.86, 20.16], [0.75, 6.39, 19.27], [3.46, 4.51, 19.33]], "relaxed_positions_A": [[4.76, 5.91, 7.32], [2.02, 6.61, 6.99], [0.7, 1.21, 9.05], [2.06, 4.78, 9.09], [3.44, 0.56, 8.81], [4.68, 3.72, 8.8], [4.7, 5.81, 10.86], [3.39, 2.3, 10.91], [1.91, 6.74, 10.93], [0.8, 3.22, 10.92], [0.71, 1.25, 12.85], [1.99, 4.79, 12.85], [3.52, 0.34, 12.85], [4.58, 3.88, 12.85], [4.78, 5.87, 14.62], [3.44, 2.26, 14.84], [2.03, 6.89, 14.95], [0.74, 3.17, 14.83], [0.68, 1.29, 16.96], [2.12, 4.72, 16.52], [4.94, 5.3, 17.13], [3.46, 2.55, 17.62], [3.3, 0.01, 18.02], [0.79, 3.63, 18.69], [3.43, 0.08, 33.36], [0.72, 3.68, 33.37], [0.73, 0.87, 32.39], [3.42, 2.89, 32.39], [4.78, 5.42, 31.41], [2.08, 5.42, 31.41], [0.73, 2.74, 30.59], [3.43, 1.02, 30.58], [3.43, 3.65, 29.6], [0.73, 0.11, 29.6], [0.73, 4.51, 28.67], [3.43, 6.33, 28.67], [4.78, 1.88, 27.74], [2.08, 1.88, 27.73], [0.73, 6.32, 26.8], [3.43, 4.51, 26.8], [3.43, 0.11, 25.85], [0.73, 3.65, 25.85], [0.73, 0.97, 24.9], [3.43, 2.78, 24.9], [4.77, 5.41, 23.98], [2.08, 5.42, 23.98], [0.73, 2.78, 23.04], [3.42, 0.97, 23.01], [3.43, 3.64, 22.09], [0.71, 0.12, 22.07], [0.74, 4.57, 21.17], [3.42, 6.32, 21.1], [4.76, 1.87, 20.14], [2.09, 1.83, 20.19], [0.72, 6.37, 19.25], [3.44, 4.51, 19.33]], "largest_force_eV_per_A": 0.024}, "notes_on_the_results": {"warnings": ["The joined cell has rearranged, moving an atom of Ge in ZrGe by 2.6 Å, and another search could end elsewhere."]}, "run_times": ["structure search with the learned potential PET-MAD and D3 (56 atoms): 206 s on 16 vCPUs (AMD EPYC).", "r²SCAN+rVV10 relaxation of a slab in our DFT code, 5 runs (24 to 56 atoms): 27 to 153 s each on 16 vCPUs (Intel Xeon).", "r²SCAN+rVV10 single point of a slab in our DFT code, 5 runs (24 to 56 atoms): 28 to 115 s each on 16 vCPUs (AMD EPYC, Intel Xeon)."]}